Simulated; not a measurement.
{"material": "amorphous B₆₃N₂₀H₁₇ at 2.378 g/cm³", "family": "covalent amorphous films", "design": {"base": "B", "second": "N", "second_percent": 20, "third": "H", "third_percent": 17, "fourth": null, "fourth_percent": 0, "packing": 89}, "nominal_atomic_percent": {"B": 63.0, "H": 17.0, "N": 20.0}, "method": "One cell of this glass, which learned potentials quenched from the melt and DFT then relaxed. One cell's values scatter about the glass's. Springs hindered gas molecules from forming while it was hot, and where there is Si they also hinder any O from bonding to C or H. The density is an input. So fast a quench leaves far more dangling bonds than a real film has, and the composition may really crystallise or unmix. VASP then calculated the cells in r²SCAN+rVV10 at one k-point, without spin. A cell counts as relaxed if no force is over 0.15 eV/Å. A learned potential proposes how the ions follow a strain or a field, and directions in which it slides are pinned. That can leave one cell's modulus a fifth too high. The moduli are Voigt's averages, an upper bound. Neighbours are counted within 0.4 Å of the sum of their covalent radii but not across four-membered rings, and their means are over the atoms other than hydrogen. The mean bond length averages each kind of bond's median, and leaves out bonds to hydrogen. The formation energy is from the elements' crystals and molecules, whose runs had their own cutoff and k-meshes, with no correction. The electrons' responses are plain r²SCAN's. The spectrum is of independent electrons on a finer mesh, with the empty bands raised by HSE06's shift. The index is at 633 nm, from ε∞ in a finite field, with that spectrum's dispersion. A defect's absorption can pull a cell's index below √ε∞.", "check_against_measurements": {"summary": "Against measurements on deposited films, at their measured densities, this method's mean error, and its root-mean-square error in a change, were: Young's modulus 15% high and 31% (9 cases, and 4 with no value); index 31% high and 76% (10 cases, and 7 with no value); dielectric constant κ 4% low and 23% (13 cases, and 1 with no value). Over amorphous materials of all sorts, they were 1% high and 2% for 50 bond lengths, and 1% high and 13% for 53 coordination numbers. The index did no better than predicting no change. No formation energy or thermal conductivity was compared.", "properties": {"Young's modulus": {"bar": "missed, with an error in a change of 31%, against a bar of 22% and 143% for predicting no change", "least_change_taken_as_resolved": "37%"}, "dielectric constant κ": {"bar": "missed, with an error in a change of 23%, against a bar of 15% and 40% for predicting no change", "least_change_taken_as_resolved": "27%"}, "mean bond length": {"bar": "missed, with an error in a change of 2.7% among films, against a bar of 2% and 22% for predicting no change", "least_change_taken_as_resolved": "4%"}, "mean coordination number": {"bar": "missed, with an error in a change of 13% (15% among films), against a bar of 10% and 69% for predicting no change", "least_change_taken_as_resolved": "17%"}}, "failed": {"refractive index": "an error in a change of 76%, against a bar of 3.5% and 18% for predicting no change"}}, "caution": "Some of these results are doubtful; see the notes after them.", "atoms_in_the_cell": {"B": 72, "H": 19, "N": 23}, "density_g_per_cm3": 2.378, "youngs_modulus_gpa": 350.191, "mean_coordination": 4.768, "mean_bond_length_angstrom": 1.687, "formation_energy_ev_per_atom": -0.316, "pressure_gpa": 2.946, "bulk_modulus_gpa": 193.603, "shear_modulus_gpa": 146.092, "hse06_gap_between_levels_at_gamma_ev": 1.829, "failures": ["It gave no response to a field. Its ε∞ was very uneven or far too large, as a level in the gap can make it, and is left out."], "structure_from_the_learned_potential": {"cubic_cell_side_angstrom": 9.212, "positions_angstrom": {"B": [[7.411, 8.151, 1.512], [3.402, 1.139, 6.953], [5.255, 8.818, 2.526], [3.079, 5.715, 8.402], [6.879, 8.427, 3.099], [0.023, 4.014, 7.657], [3.7, 1.891, 5.065], [9.21, 0.694, 7.074], [6.786, 9.017, 4.717], [6.823, 5.132, 2.987], [5.706, 7.501, 3.956], [3.56, 8.95, 2.482], [5.509, 5.255, 7.854], [1.629, 3.952, 0.252], [3.915, 0.182, 5.475], [2.912, 0.536, 3.961], [1.289, 0.029, 4.149], [7.917, 6.105, 7.217], [5.712, 0.42, 8.844], [0.607, 6.098, 9.054], [0.011, 5.573, 2.318], [0.899, 1.759, 8.317], [6.518, 1.549, 4.872], [1.57, 3.876, 2.685], [0.985, 8.137, 2.749], [4.277, 2.612, 3.508], [2.727, 0.226, 0.786], [6.412, 0.801, 3.272], [8.036, 1.201, 5.509], [2.431, 7.762, 1.81], [1.565, 1.594, 3.378], [8.616, 5.655, 4.742], [6.712, 3.678, 1.347], [8.869, 8.36, 8.175], [2.598, 2.438, 6.172], [4.876, 5.363, 1.051], [5.249, 2.686, 5.008], [4.981, 1.532, 2.381], [5.999, 2.458, 3.468], [6.175, 5.748, 5.385], [3.573, 7.841, 7.775], [6.277, 0.978, 7.349], [2.513, 8.072, 3.545], [5.0, 7.375, 6.883], [5.845, 8.424, 0.915], [7.92, 0.447, 2.318], [2.729, 8.855, 6.695], [2.541, 6.023, 1.675], [1.213, 8.417, 0.838], [5.1, 8.066, 8.49], [7.105, 1.645, 8.806], [5.346, 8.359, 5.501], [1.893, 5.658, 4.179], [4.115, 8.215, 4.088], [7.399, 0.329, 0.614], [0.412, 0.599, 2.419], [3.648, 5.583, 5.965], [5.125, 1.321, 6.067], [3.75, 0.181, 8.602], [1.255, 5.653, 6.554], [7.459, 5.578, 0.504], [6.369, 8.404, 7.302], [3.215, 1.379, 2.526], [4.679, 1.569, 7.962], [1.78, 1.787, 1.644], [4.31, 5.612, 3.51], [7.851, 1.792, 7.19], [1.668, 1.098, 6.893], [8.705, 0.789, 8.72], [1.086, 8.938, 5.917], [6.891, 3.902, 8.089], [1.03, 0.829, 0.554]], "H": [[1.211, 3.301, 4.692], [1.436, 2.06, 5.883], [5.756, 3.84, 7.531], [5.342, 7.328, 0.344], [2.633, 3.452, 6.725], [8.189, 7.378, 1.215], [0.772, 7.811, 6.114], [3.873, 3.647, 3.15], [7.77, 3.661, 6.167], [8.886, 1.598, 4.804], [5.389, 3.731, 5.539], [2.972, 7.107, 8.551], [4.552, 2.646, 8.431], [7.879, 3.179, 3.061], [5.183, 1.869, 1.273], [0.14, 7.362, 2.996], [8.007, 8.986, 5.158], [7.422, 1.334, 1.561], [8.13, 7.922, 6.4]], "N": [[1.996, 5.435, 0.227], [1.491, 5.385, 2.736], [6.923, 3.475, 2.823], [5.116, 5.8, 6.465], [7.991, 3.341, 7.111], [0.142, 5.525, 7.585], [7.781, 7.674, 7.334], [3.306, 5.519, 4.565], [6.373, 5.188, 1.438], [1.248, 3.0, 3.732], [2.632, 5.561, 6.963], [3.967, 5.593, 2.107], [4.473, 5.299, 8.87], [1.817, 3.253, 1.442], [7.553, 5.746, 5.756], [0.909, 3.263, 8.403], [6.91, 3.047, 0.111], [6.996, 5.469, 8.284], [0.576, 7.601, 8.977], [8.235, 5.502, 3.356], [8.829, 5.54, 0.908], [5.768, 5.805, 3.935], [0.832, 5.665, 5.161]]}}, "structure_relaxed_by_dft": {"cubic_cell_side_angstrom": 9.212, "positions_angstrom": {"B": [[7.333, 8.046, 1.254], [3.438, 1.056, 7.041], [5.105, 9.048, 2.366], [3.085, 5.732, 8.438], [6.515, 8.185, 2.709], [0.027, 4.082, 7.73], [3.814, 1.689, 5.047], [9.192, 0.899, 7.03], [6.674, 8.676, 4.609], [6.884, 5.075, 3.074], [5.694, 7.31, 3.892], [3.462, 8.943, 2.519], [5.514, 5.242, 7.916], [1.695, 4.015, 0.257], [3.804, 0.016, 5.425], [2.834, 0.507, 4.017], [1.134, 0.119, 4.055], [7.907, 6.156, 7.273], [5.712, 0.368, 8.795], [0.601, 6.154, 9.109], [0.05, 5.64, 2.376], [0.92, 1.81, 8.336], [6.836, 1.231, 4.701], [1.673, 3.977, 2.684], [0.92, 8.166, 2.674], [4.453, 2.542, 3.569], [2.771, 0.187, 0.868], [6.503, 0.636, 3.111], [8.364, 1.404, 5.549], [2.383, 7.8, 1.791], [1.531, 1.675, 3.342], [8.649, 5.728, 4.811], [6.765, 3.676, 1.394], [8.751, 8.43, 8.321], [2.83, 2.391, 6.211], [4.883, 5.351, 1.116], [5.456, 2.326, 4.993], [5.038, 1.574, 2.295], [6.178, 2.313, 3.45], [6.198, 5.673, 5.464], [3.451, 7.843, 7.718], [6.136, 1.066, 7.303], [2.366, 7.932, 3.564], [4.967, 7.362, 6.846], [5.745, 8.37, 0.929], [7.899, 0.254, 2.163], [2.61, 8.865, 6.657], [2.544, 6.072, 1.692], [1.181, 8.521, 0.855], [4.974, 8.075, 8.478], [7.019, 1.694, 8.791], [5.137, 8.173, 5.336], [1.957, 6.058, 4.179], [4.113, 8.09, 3.861], [7.436, 0.297, 0.466], [0.363, 0.574, 2.402], [3.66, 5.573, 6.007], [5.495, 0.689, 5.734], [3.803, 0.22, 8.713], [1.26, 5.74, 6.588], [7.463, 5.715, 0.605], [6.32, 8.435, 7.432], [3.255, 1.413, 2.681], [4.64, 1.589, 8.103], [1.96, 1.873, 1.614], [4.324, 5.579, 3.577], [7.764, 1.853, 7.24], [1.738, 1.155, 6.945], [8.621, 0.955, 8.572], [0.776, 9.163, 5.784], [6.904, 3.974, 8.172], [1.223, 0.922, 0.498]], "H": [[1.165, 3.429, 4.644], [1.649, 2.038, 5.895], [5.749, 3.872, 7.6], [5.094, 7.342, 0.348], [2.836, 3.499, 6.575], [7.853, 7.137, 0.728], [0.449, 8.044, 6.035], [4.042, 3.626, 3.388], [7.767, 3.763, 6.267], [9.005, 2.339, 5.183], [5.575, 3.258, 5.73], [2.947, 7.173, 8.622], [4.51, 2.648, 8.619], [8.037, 3.171, 3.025], [5.105, 2.09, 1.238], [0.058, 7.349, 2.762], [7.709, 8.224, 4.989], [7.366, 1.185, 1.436], [8.048, 8.046, 6.48]], "N": [[2.01, 5.502, 0.254], [1.53, 5.466, 2.759], [7.051, 3.41, 2.846], [5.131, 5.767, 6.53], [7.964, 3.418, 7.208], [0.139, 5.598, 7.638], [7.725, 7.749, 7.419], [3.341, 5.547, 4.629], [6.396, 5.168, 1.522], [1.298, 3.091, 3.705], [2.635, 5.584, 7.014], [3.977, 5.597, 2.152], [4.472, 5.31, 8.926], [1.991, 3.338, 1.442], [7.571, 5.745, 5.832], [0.964, 3.342, 8.406], [6.891, 3.077, 0.148], [6.995, 5.512, 8.363], [0.527, 7.677, 9.026], [8.265, 5.524, 3.429], [8.867, 5.521, 0.97], [5.802, 5.652, 4.029], [0.851, 5.846, 5.21]]}}, "notes_on_the_results": {"known_limit": "A later test found that the cells of amorphous B₆₃N₂₀H₁₇ at 2.378 g/cm³ (a packing of 89) have partly unmixed. On average, N is 38% of the atoms in a cell's richer half and 3% in the other, where a random mix would give about 26% and 14%. The means over the cells may therefore depend on their size, and needn't be a uniform film's. "}, "run_times": ["melt and quenches on learned NEPs in LAMMPS, and an anneal on PET-MAD-S 1.6, 6 runs (114 to 116 atoms): 4,478 to 5,058 s each on 4 vCPUs (Intel Xeon).", "r²SCAN+rVV10 relaxation in VASP, 5 runs (114 to 116 atoms): 495 to 1,157 s each on 16 vCPUs (AMD EPYC).", "r²SCAN response to a field in VASP, 4 runs (114 to 116 atoms): 356 to 977 s each on 16 vCPUs (AMD EPYC, Intel Xeon).", "r²SCAN+rVV10 force constants in VASP, 3 runs (114 to 116 atoms): 516 to 598 s each on 16 vCPUs (AMD EPYC, Intel Xeon).", "r²SCAN+rVV10 elastic constants in VASP, 5 runs (114 to 116 atoms): 809 to 1,992 s each on 16 vCPUs (AMD EPYC, Intel Xeon).", "HSE06 levels in VASP, 4 runs (114 to 116 atoms): 58 to 84 s each on 16 vCPUs (AMD EPYC, Intel Xeon).", "r²SCAN optical spectrum in VASP, 4 runs (114 to 116 atoms): 276 to 293 s each on 16 vCPUs (AMD EPYC).", "r²SCAN+rVV10 force constants in VASP, with no result: 354 s on 16 vCPUs (AMD EPYC)."]}